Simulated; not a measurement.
{"material": "amorphous Ga₀.₆Hf₀.₄O₁.₇ on AlGaAs₂", "family": "amorphous insulators on silicon, germanium and other cubic channels", "design": {"channel": "AlGaAs2", "host": "Ga", "guest": "Hf", "share": 0.4, "nitrogen": 0}, "what": "one periodic stack of amorphous Ga₀.₆Hf₀.₄O₁.₇ and AlGaAs₂(001), with two interfaces", "formula": "Al24Ga56Hf21As40O102", "method": "A stack is periodic, with two abrupt interfaces on AlGaAs₂(001), and has no native oxide, interlayer, hydrogen or fixed charge. Both of the channel's faces end in Al and Ga. The insulator has just enough extra anions to take the electrons of the faces' cut bonds. The channel is an unstrained, ordered cell of eight atoms, and not a random alloy. The insulator was melted and quenched between the faces by the learned potential PET-MAD, with every mass set to 25 u, under restraints that keep the channel whole, its back bonds free of anions, the anions apart and the film unpolarised. Then r²SCAN relaxed it for up to about eight steps at one k-point, with the channel's inner planes held, and lined up the two sides by the potentials at their atoms. The insulator's edges are medians over 6 cells of the glass alone, which PET-MAD quenched and r²SCAN relaxed. They are from PBE0 with 1/ε∞ of exact exchange, in one snapshot of PET-MAD's zero-point and 300 K vibrations. The channel's edges are HSE06's at r²SCAN's lattice, with the valence edge raised as spin–orbit coupling raises r²SCAN's. The code is our DFT code, but for the channel's lattice and spin–orbit shift and the glass's ε∞, which are VASP's.", "check_against_measurements": {"summary": "This method failed its check, against internal photoemission from one group on 12 channels and photoemission from seven groups on silicon. Between channels, a change in the insulator's conduction edge over the channel's valence edge was 0.68 eV off (root mean square), where 0.5 was allowed and predicting no change gives 0.70. A change of insulator was 0.69 eV off for electrons, against 0.64, and 0.87 for holes, against 0.92. Without silica, both were about twice as far off as predicting no change. Against internal photoemission, the conduction edges of insulators other than silica lay 0.5 eV too low on silicon, on average, and 0.5 eV too high on germanium. Barriers for holes were 0.7 eV too high on average, and Al₂O₃'s and HfO₂'s on silicon 0.9 to 2.3 eV too high. Nine of the alloy channels weren't compared, SiGe among them. The channel's gap, which the barrier for electrons subtracts, is unchecked, as are the density, the permittivity and the bonds.", "properties": {}}, "caveats": ["The potential feels no long-range field, and it sets where the ions near the interface end up, and so the interface's dipole. Melting eight pairs again in r²SCAN moved their mean barriers by up to 0.7 eV, and the standard errors leave that out.", "A stack has a gap if r²SCAN gives it over 0.3 eV at its one k-point. The others are averaged in, and the mean is unsound if they are the majority.", "By our own rule, a cell is partly crystallised if its cations' strongest Bragg peak is over half a perfect crystal's. Glassy ones have 0.15 to 0.4 of it, and some lie between.", "The hybrid's gaps of these glasses can miss those of real films by about 2 eV either way. Silica's is 9.9 eV against a measured 8.9 (Afanas'ev and Stesmans, 2000)."], "this_stack": {"electron_barrier_ev": 0.263, "hole_barrier_ev": 3.33, "r2scan_gap_at_one_k_point_ev": 1.544}, "mean_of_all_stacks": {"electron_barrier_ev": 0.3, "hole_barrier_ev": 3.294, "percent_with_a_gap": 100.0}, "partly_crystallised": false, "strongest_bragg_peak_of_the_cations": 0.253, "mean_atom_of_the_channel_faces": {"bonds_to_insulator_anions": 2.188, "bonds_to_insulator_cations": 0.25, "bonds_along_the_face": 0.0, "share_with_under_four_bonds": 0.0}, "largest_force_left_ev_angstrom": 0.075, "quench_ps": 14.1, "structure_from_learned_potential": {"lattice_angstrom": [[11.347, 0.0, 0.0], [0.0, 11.347, 0.0], [0.0, 0.0, 31.616]], "sites_fractional": [["Al", 0.0092, 0.0591, 0.467], ["Ga", 0.2429, 0.2261, 0.4426], ["Al", 0.9775, 0.4871, 0.4651], ["Ga", 0.2627, 0.7853, 0.4371], ["Al", 0.4773, 0.9884, 0.4548], ["Ga", 0.7748, 0.2779, 0.4455], ["Al", 0.4832, 0.5277, 0.4591], ["Ga", 0.7185, 0.7177, 0.4389], ["As", 0.1231, 0.3834, 0.4086], ["As", 0.3846, 0.1189, 0.4014], ["As", 0.1077, 0.8949, 0.4047], ["As", 0.3766, 0.6309, 0.4015], ["As", 0.6184, 0.3889, 0.4059], ["As", 0.8859, 0.1305, 0.4068], ["As", 0.6205, 0.8836, 0.4062], ["As", 0.8771, 0.61, 0.4041], ["Al", 0.0057, 0.2556, 0.3604], ["Ga", 0.2465, 0.9975, 0.3586], ["Al", 0.0001, 0.7505, 0.361], ["Ga", 0.2493, 0.4991, 0.3601], ["Al", 0.5074, 0.2558, 0.3601], ["Ga", 0.7553, 0.0034, 0.3614], ["Al", 0.5027, 0.7546, 0.3584], ["Ga", 0.7464, 0.4958, 0.3585], ["As", 0.1246, 0.125, 0.314], ["As", 0.3754, 0.375, 0.314], ["As", 0.1246, 0.625, 0.314], ["As", 0.3754, 0.875, 0.314], ["As", 0.6246, 0.125, 0.314], ["As", 0.8754, 0.375, 0.314], ["As", 0.6246, 0.625, 0.314], ["As", 0.8754, 0.875, 0.314], ["Al", 0.0, 0.0, 0.2692], ["Ga", 0.25, 0.25, 0.2692], ["Al", 0.0, 0.5, 0.2692], ["Ga", 0.25, 0.75, 0.2692], ["Al", 0.5, 0.0, 0.2692], ["Ga", 0.75, 0.25, 0.2692], ["Al", 0.5, 0.5, 0.2692], ["Ga", 0.75, 0.75, 0.2692], ["As", 0.1246, 0.375, 0.2243], ["As", 0.3754, 0.125, 0.2243], ["As", 0.1246, 0.875, 0.2243], ["As", 0.3754, 0.625, 0.2243], ["As", 0.6246, 0.375, 0.2243], ["As", 0.8754, 0.125, 0.2243], ["As", 0.6246, 0.875, 0.2243], ["As", 0.8754, 0.625, 0.2243], ["Al", 0.0, 0.25, 0.1795], ["Ga", 0.25, 0.0, 0.1795], ["Al", 0.0, 0.75, 0.1795], ["Ga", 0.25, 0.5, 0.1795], ["Al", 0.5, 0.25, 0.1795], ["Ga", 0.75, 0.0, 0.1795], ["Al", 0.5, 0.75, 0.1795], ["Ga", 0.75, 0.5, 0.1795], ["As", 0.1246, 0.125, 0.1346], ["As", 0.3754, 0.375, 0.1346], ["As", 0.1246, 0.625, 0.1346], ["As", 0.3754, 0.875, 0.1346], ["As", 0.6246, 0.125, 0.1346], ["As", 0.8754, 0.375, 0.1346], ["As", 0.6246, 0.625, 0.1346], ["As", 0.8754, 0.875, 0.1346], ["Al", 0.0034, 0.9946, 0.0887], ["Ga", 0.2567, 0.2462, 0.0883], ["Al", 0.0069, 0.4937, 0.0884], ["Ga", 0.2548, 0.748, 0.0877], ["Al", 0.5018, 0.9958, 0.0896], ["Ga", 0.7578, 0.2458, 0.0893], ["Al", 0.5069, 0.4916, 0.0891], ["Ga", 0.7578, 0.7469, 0.0903], ["As", 0.1291, 0.3637, 0.0417], ["As", 0.3875, 0.1228, 0.0425], ["As", 0.1229, 0.8675, 0.0409], ["As", 0.3929, 0.6246, 0.0441], ["As", 0.6321, 0.3636, 0.0429], ["As", 0.888, 0.1254, 0.0439], ["As", 0.6322, 0.8703, 0.0473], ["As", 0.8912, 0.6298, 0.0442], ["Al", 0.0158, 0.2298, 0.9915], ["Ga", 0.2306, 0.0213, 0.0035], ["Al", 0.0353, 0.7156, 0.9915], ["Ga", 0.2596, 0.5002, 0.0045], ["Al", 0.545, 0.2101, 0.9942], ["Ga", 0.7593, 0.9947, 0.0044], ["Al", 0.5365, 0.7346, 0.9983], ["Ga", 0.7465, 0.5159, 0.0069], ["Hf", 0.1782, 0.5888, 0.5137], ["O", 0.3652, 0.0932, 0.7891], ["O", 0.3, 0.4774, 0.9455], ["O", 0.198, 0.6201, 0.5721], ["O", 0.2554, 0.8469, 0.7388], ["O", 0.1216, 0.1261, 0.9744], ["Hf", 0.4236, 0.8177, 0.714], ["O", 0.3961, 0.6515, 0.8113], ["O", 0.4575, 0.8836, 0.7762], ["Ga", 0.027, 0.9599, 0.6469], ["O", 0.9502, 0.9347, 0.4943], ["O", 0.8332, 0.9109, 0.9618], ["O", 0.3451, 0.6462, 0.7149], ["O", 0.0464, 0.4689, 0.9015], ["O", 0.2683, 0.7336, 0.9035], ["O", 0.3832, 0.1522, 0.593], ["Ga", 0.9691, 0.7161, 0.6958], ["Hf", 0.8859, 0.819, 0.7828], ["O", 0.1537, 0.2386, 0.5655], ["O", 0.582, 0.0678, 0.8147], ["Hf", 0.3426, 0.0026, 0.6393], ["Hf", 0.3211, 0.2727, 0.764], ["O", 0.862, 0.0069, 0.7968], ["Hf", 0.0621, 0.201, 0.8012], ["O", 0.8045, 0.4403, 0.8683], ["O", 0.7616, 0.9769, 0.8847], ["O", 0.4585, 0.2761, 0.8682], ["O", 0.8908, 0.6143, 0.7955], ["Hf", 0.1766, 0.5857, 0.9186], ["Ga", 0.0084, 0.2999, 0.5313], ["Ga", 0.1361, 0.4579, 0.6875], ["O", 0.4135, 0.7553, 0.5563], ["O", 0.8302, 0.9082, 0.7258], ["Ga", 0.3176, 0.5576, 0.6006], ["Hf", 0.6334, 0.3046, 0.7469], ["O", 0.5208, 0.4172, 0.4985], ["Ga", 0.188, 0.697, 0.7376], ["Ga", 0.7232, 0.9946, 0.8286], ["O", 0.0216, 0.3811, 0.817], ["O", 0.2124, 0.7531, 0.4945], ["O", 0.1812, 0.9442, 0.6365], ["O", 0.5651, 0.4688, 0.7195], ["O", 0.5181, 0.0406, 0.9008], ["O", 0.0883, 0.2967, 0.6553], ["O", 0.0141, 0.4414, 0.7273], ["O", 0.5853, 0.9259, 0.7095], ["Ga", 0.6523, 0.3433, 0.5205], ["O", 0.7795, 0.6935, 0.8898], ["O", 0.5002, 0.9538, 0.6001], ["O", 0.7814, 0.7352, 0.4943], ["Hf", 0.4073, 0.4946, 0.6897], ["O", 0.0069, 0.6346, 0.4934], ["O", 0.6637, 0.7088, 0.5721], ["O", 0.6775, 0.7821, 0.6466], ["Hf", 0.5496, 0.756, 0.8069], ["O", 0.5858, 0.2688, 0.5687], ["O", 0.8471, 0.2626, 0.6692], ["O", 0.913, 0.3271, 0.5803], ["Hf", 0.8812, 0.0199, 0.5515], ["O", 0.2733, 0.399, 0.7162], ["Ga", 0.2658, 0.9578, 0.7833], ["Hf", 0.6268, 0.3543, 0.8669], ["O", 0.7312, 0.4794, 0.539], ["O", 0.6502, 0.1009, 0.9752], ["O", 0.2204, 0.8425, 0.8242], ["Ga", 0.3727, 0.3817, 0.5179], ["Ga", 0.3729, 0.3388, 0.9187], ["O", 0.9581, 0.1482, 0.5151], ["O", 0.0601, 0.1892, 0.8651], ["Ga", 0.899, 0.406, 0.9172], ["O", 0.0477, 0.9623, 0.8979], ["Ga", 0.0861, 0.9199, 0.8434], ["Hf", 0.6963, 0.5734, 0.7457], ["O", 0.6408, 0.3327, 0.8052], ["O", 0.7071, 0.2276, 0.8955], ["O", 0.4786, 0.2238, 0.7353], ["Hf", 0.5129, 0.7711, 0.6066], ["Ga", 0.5613, 0.3603, 0.6153], ["Ga", 0.9506, 0.2327, 0.6277], ["O", 0.9577, 0.0728, 0.6067], ["O", 0.9, 0.838, 0.5627], ["O", 0.5053, 0.0416, 0.5051], ["O", 0.8116, 0.6818, 0.714], ["O", 0.5818, 0.7138, 0.7372], ["Ga", 0.0199, 0.5099, 0.7834], ["Ga", 0.809, 0.4541, 0.5918], ["Hf", 0.5213, 0.0496, 0.7493], ["Ga", 0.9333, 0.7762, 0.5062], ["O", 0.3195, 0.2436, 0.4977], ["O", 0.1686, 0.5818, 0.7802], ["Ga", 0.797, 0.5874, 0.8439], ["Hf", 0.2738, 0.2845, 0.6163], ["O", 0.5815, 0.5064, 0.8945], ["Ga", 0.8476, 0.0689, 0.7399], ["Ga", 0.4429, 0.1149, 0.851], ["O", 0.5959, 0.6309, 0.4727], ["Ga", 0.3228, 0.8521, 0.5232], ["O", 0.2627, 0.1578, 0.6611], ["O", 0.2212, 0.2826, 0.8164], ["O", 0.3031, 0.0409, 0.8724], ["O", 0.8848, 0.3697, 0.4769], ["O", 0.7104, 0.8346, 0.8063], ["Ga", 0.7051, 0.8233, 0.7025], ["Hf", 0.5457, 0.0868, 0.5614], ["Ga", 0.6866, 0.591, 0.9248], ["O", 0.1533, 0.1141, 0.4746], ["Hf", 0.167, 0.1034, 0.91], ["O", 0.1057, 0.6272, 0.6897], ["Hf", 0.895, 0.8488, 0.9092], ["O", 0.689, 0.4388, 0.6288], ["O", 0.449, 0.5978, 0.6313], ["O", 0.6609, 0.6021, 0.8072], ["O", 0.2406, 0.4995, 0.8622], ["Ga", 0.3232, 0.7447, 0.8503], ["O", 0.4703, 0.82, 0.861], ["O", 0.0031, 0.0583, 0.6928], ["O", 0.7178, 0.0395, 0.5634], ["O", 0.6923, 0.1358, 0.7382], ["O", 0.4387, 0.3447, 0.6497], ["O", 0.1144, 0.0236, 0.799], ["O", 0.3765, 0.8773, 0.4668], ["O", 0.1628, 0.2025, 0.7451], ["O", 0.0064, 0.7321, 0.9371], ["Hf", 0.4059, 0.9099, 0.9151], ["Ga", 0.9014, 0.3286, 0.7171], ["Hf", 0.816, 0.7439, 0.6079], ["O", 0.147, 0.6096, 0.9823], ["O", 0.4837, 0.8191, 0.9577], ["O", 0.3296, 0.5189, 0.4884], ["O", 0.0265, 0.7716, 0.7474], ["O", 0.2611, 0.9821, 0.5477], ["O", 0.3563, 0.4108, 0.5737], ["Ga", 0.6702, 0.0854, 0.9164], ["O", 0.4019, 0.4146, 0.7848], ["O", 0.2763, 0.9842, 0.949], ["O", 0.9251, 0.2081, 0.7559], ["Ga", 0.6812, 0.6295, 0.5224], ["O", 0.0831, 0.4305, 0.5078], ["O", 0.7771, 0.4156, 0.7382], ["Ga", 0.1368, 0.3577, 0.8653], ["O", 0.8008, 0.496, 0.9515], ["O", 0.7002, 0.2179, 0.4924], ["Ga", 0.2314, 0.129, 0.5293], ["O", 0.229, 0.2732, 0.9078], ["O", 0.2447, 0.4645, 0.6421], ["O", 0.9545, 0.8222, 0.8412], ["O", 0.9412, 0.8175, 0.6506], ["Ga", 0.3039, 0.5166, 0.8088], ["O", 0.8836, 0.59, 0.6058], ["O", 0.6393, 0.6311, 0.9795], ["O", 0.9416, 0.2834, 0.9492], ["O", 0.4758, 0.2877, 0.9563], ["O", 0.3895, 0.0041, 0.7028], ["Ga", 0.1263, 0.1628, 0.692], ["O", 0.396, 0.8233, 0.6516]]}, "structure_after_r2scan": {"lattice_angstrom": [[11.347, 0.0, 0.0], [0.0, 11.347, 0.0], [0.0, 0.0, 31.616]], "sites_fractional": [["Al", 0.0044, 0.0611, 0.4657], ["Ga", 0.2384, 0.228, 0.4442], ["Al", 0.9705, 0.497, 0.4604], ["Ga", 0.2593, 0.7862, 0.4385], ["Al", 0.4746, 0.9886, 0.456], ["Ga", 0.7615, 0.2761, 0.4424], ["Al", 0.4776, 0.5246, 0.4586], ["Ga", 0.7109, 0.7187, 0.439], ["As", 0.1221, 0.385, 0.409], ["As", 0.38, 0.1202, 0.4031], ["As", 0.1064, 0.8955, 0.4053], ["As", 0.3714, 0.6321, 0.4025], ["As", 0.6109, 0.3897, 0.405], ["As", 0.8812, 0.1327, 0.4059], ["As", 0.6176, 0.8857, 0.4068], ["As", 0.8695, 0.6155, 0.4027], ["Al", 0.0049, 0.2561, 0.36], ["Ga", 0.2463, 0.9976, 0.3588], ["Al", 0.0001, 0.7521, 0.3605], ["Ga", 0.2488, 0.4994, 0.3595], ["Al", 0.5027, 0.2527, 0.3596], ["Ga", 0.7538, 0.0022, 0.3606], ["Al", 0.5013, 0.7542, 0.3587], ["Ga", 0.7439, 0.4948, 0.3577], ["As", 0.1246, 0.125, 0.314], ["As", 0.3754, 0.375, 0.314], ["As", 0.1246, 0.625, 0.314], ["As", 0.3754, 0.875, 0.314], ["As", 0.6246, 0.125, 0.314], ["As", 0.8754, 0.375, 0.314], ["As", 0.6246, 0.625, 0.314], ["As", 0.8754, 0.875, 0.314], ["Al", 0.0, 0.0, 0.2692], ["Ga", 0.25, 0.25, 0.2692], ["Al", 0.0, 0.5, 0.2692], ["Ga", 0.25, 0.75, 0.2692], ["Al", 0.5, 0.0, 0.2692], ["Ga", 0.75, 0.25, 0.2692], ["Al", 0.5, 0.5, 0.2692], ["Ga", 0.75, 0.75, 0.2692], ["As", 0.1246, 0.375, 0.2243], ["As", 0.3754, 0.125, 0.2243], ["As", 0.1246, 0.875, 0.2243], ["As", 0.3754, 0.625, 0.2243], ["As", 0.6246, 0.375, 0.2243], ["As", 0.8754, 0.125, 0.2243], ["As", 0.6246, 0.875, 0.2243], ["As", 0.8754, 0.625, 0.2243], ["Al", 0.0, 0.25, 0.1795], ["Ga", 0.25, 0.0, 0.1795], ["Al", 0.0, 0.75, 0.1795], ["Ga", 0.25, 0.5, 0.1795], ["Al", 0.5, 0.25, 0.1795], ["Ga", 0.75, 0.0, 0.1795], ["Al", 0.5, 0.75, 0.1795], ["Ga", 0.75, 0.5, 0.1795], ["As", 0.1246, 0.125, 0.1346], ["As", 0.3754, 0.375, 0.1346], ["As", 0.1246, 0.625, 0.1346], ["As", 0.3754, 0.875, 0.1346], ["As", 0.6246, 0.125, 0.1346], ["As", 0.8754, 0.375, 0.1346], ["As", 0.6246, 0.625, 0.1346], ["As", 0.8754, 0.875, 0.1346], ["Al", 0.9998, 0.9967, 0.089], ["Ga", 0.2528, 0.2487, 0.0886], ["Al", 0.0033, 0.4963, 0.0884], ["Ga", 0.2507, 0.7503, 0.0884], ["Al", 0.4977, 0.9989, 0.0898], ["Ga", 0.753, 0.2491, 0.0899], ["Al", 0.5021, 0.4948, 0.0892], ["Ga", 0.7541, 0.7495, 0.0909], ["As", 0.1221, 0.3648, 0.0416], ["As", 0.3781, 0.1225, 0.0424], ["As", 0.1154, 0.8669, 0.0413], ["As", 0.3838, 0.6259, 0.0443], ["As", 0.6237, 0.3642, 0.0434], ["As", 0.8799, 0.1264, 0.0448], ["As", 0.6256, 0.8709, 0.048], ["As", 0.8828, 0.6305, 0.0443], ["Al", 0.0032, 0.2321, 0.9926], ["Ga", 0.2176, 0.0229, 0.0039], ["Al", 0.0225, 0.7178, 0.992], ["Ga", 0.2486, 0.504, 0.0045], ["Al", 0.5316, 0.2137, 0.9951], ["Ga", 0.7498, 0.997, 0.0056], ["Al", 0.5249, 0.7372, 0.9999], ["Ga", 0.7348, 0.518, 0.008], ["Hf", 0.1696, 0.584, 0.5119], ["O", 0.3332, 0.0905, 0.7855], ["O", 0.2823, 0.4799, 0.9452], ["O", 0.1867, 0.6053, 0.5706], ["O", 0.232, 0.8454, 0.7385], ["O", 0.1083, 0.1281, 0.9752], ["Hf", 0.4035, 0.8113, 0.7158], ["O", 0.3687, 0.6517, 0.8124], ["O", 0.4308, 0.8821, 0.7778], ["Ga", 0.02, 0.9608, 0.644], ["O", 0.9443, 0.9382, 0.4932], ["O", 0.822, 0.9108, 0.9629], ["O", 0.3176, 0.6442, 0.7152], ["O", 0.0255, 0.4671, 0.9029], ["O", 0.2471, 0.7358, 0.9043], ["O", 0.3906, 0.1487, 0.6012], ["Ga", 0.9481, 0.7196, 0.6958], ["Hf", 0.8606, 0.8201, 0.7828], ["O", 0.1711, 0.2307, 0.5721], ["O", 0.5526, 0.0663, 0.8176], ["Hf", 0.3332, 0.9978, 0.6387], ["Hf", 0.2945, 0.272, 0.7645], ["O", 0.831, 0.0109, 0.8008], ["Hf", 0.035, 0.2045, 0.8013], ["O", 0.7838, 0.4388, 0.8696], ["O", 0.7368, 0.9717, 0.8873], ["O", 0.4381, 0.2777, 0.8703], ["O", 0.8659, 0.6139, 0.7951], ["Hf", 0.1541, 0.5881, 0.9192], ["Ga", 0.952, 0.3165, 0.52], ["Ga", 0.1154, 0.4561, 0.686], ["O", 0.4, 0.7485, 0.5585], ["O", 0.8167, 0.9226, 0.727], ["Ga", 0.3083, 0.5576, 0.6012], ["Hf", 0.6039, 0.3103, 0.7483], ["O", 0.5157, 0.4122, 0.497], ["Ga", 0.1641, 0.6953, 0.7376], ["Ga", 0.6928, 0.9897, 0.832], ["O", 0.9938, 0.3819, 0.817], ["O", 0.2078, 0.7513, 0.4958], ["O", 0.1726, 0.9355, 0.6331], ["O", 0.5413, 0.4716, 0.7224], ["O", 0.4981, 0.0394, 0.9047], ["O", 0.0794, 0.2991, 0.6545], ["O", 0.9918, 0.4394, 0.7264], ["O", 0.5706, 0.9151, 0.7152], ["Ga", 0.6452, 0.3401, 0.5205], ["O", 0.7621, 0.6918, 0.8906], ["O", 0.4933, 0.9458, 0.6002], ["O", 0.7755, 0.7349, 0.4944], ["Hf", 0.3871, 0.4931, 0.6905], ["O", 0.0019, 0.6396, 0.49], ["O", 0.6536, 0.7074, 0.5714], ["O", 0.6704, 0.7926, 0.6448], ["Hf", 0.5242, 0.7518, 0.8075], ["O", 0.576, 0.2661, 0.5675], ["O", 0.8378, 0.2816, 0.6624], ["O", 0.8957, 0.3308, 0.5767], ["Hf", 0.8725, 0.023, 0.5495], ["O", 0.2503, 0.3976, 0.716], ["Ga", 0.237, 0.957, 0.7826], ["Hf", 0.6068, 0.3547, 0.8686], ["O", 0.7245, 0.4781, 0.5386], ["O", 0.6383, 0.1038, 0.9773], ["O", 0.1942, 0.8451, 0.8247], ["Ga", 0.3705, 0.3803, 0.5199], ["Ga", 0.3525, 0.3405, 0.9207], ["O", 0.9483, 0.1534, 0.5128], ["O", 0.038, 0.1906, 0.8657], ["Ga", 0.8795, 0.4029, 0.9183], ["O", 0.0257, 0.9632, 0.8979], ["Ga", 0.0595, 0.9224, 0.8432], ["Hf", 0.673, 0.578, 0.7471], ["O", 0.619, 0.334, 0.8067], ["O", 0.6858, 0.2252, 0.896], ["O", 0.4529, 0.2238, 0.7375], ["Hf", 0.5034, 0.7668, 0.6074], ["Ga", 0.5287, 0.3698, 0.6098], ["Ga", 0.9459, 0.2375, 0.6234], ["O", 0.9524, 0.0764, 0.6034], ["O", 0.8948, 0.8398, 0.5614], ["O", 0.5065, 0.043, 0.5059], ["O", 0.786, 0.6978, 0.7173], ["O", 0.5445, 0.702, 0.7422], ["Ga", 0.9945, 0.5079, 0.7821], ["Ga", 0.7889, 0.4529, 0.5942], ["Hf", 0.4929, 0.0477, 0.7504], ["Ga", 0.9279, 0.7797, 0.5041], ["O", 0.3134, 0.2448, 0.4993], ["O", 0.1426, 0.5809, 0.7803], ["Ga", 0.7761, 0.5853, 0.8446], ["Hf", 0.2694, 0.2796, 0.6212], ["O", 0.5624, 0.5068, 0.8962], ["Ga", 0.8107, 0.0762, 0.7465], ["Ga", 0.4257, 0.1159, 0.856], ["O", 0.5897, 0.629, 0.4721], ["Ga", 0.3179, 0.8503, 0.5241], ["O", 0.2488, 0.15, 0.6635], ["O", 0.1944, 0.284, 0.8168], ["O", 0.2841, 0.0441, 0.8728], ["O", 0.8711, 0.3807, 0.4725], ["O", 0.6857, 0.8333, 0.8071], ["Ga", 0.7007, 0.8416, 0.6985], ["Hf", 0.5386, 0.0837, 0.5634], ["Ga", 0.6695, 0.5902, 0.9261], ["O", 0.1483, 0.1138, 0.4753], ["Hf", 0.147, 0.1036, 0.9106], ["O", 0.0805, 0.6255, 0.6895], ["Hf", 0.8764, 0.8468, 0.91], ["O", 0.6572, 0.4478, 0.6254], ["O", 0.4355, 0.5977, 0.634], ["O", 0.6389, 0.5995, 0.8091], ["O", 0.2142, 0.5013, 0.8624], ["Ga", 0.2983, 0.7485, 0.8507], ["O", 0.4468, 0.8196, 0.8619], ["O", 0.9933, 0.0588, 0.6883], ["O", 0.7113, 0.0389, 0.5653], ["O", 0.6613, 0.1392, 0.7391], ["O", 0.4293, 0.3444, 0.6537], ["O", 0.0846, 0.0247, 0.7984], ["O", 0.3744, 0.8763, 0.4683], ["O", 0.1336, 0.2082, 0.7454], ["O", 0.9918, 0.7298, 0.9371], ["Hf", 0.386, 0.9052, 0.9168], ["Ga", 0.8754, 0.3312, 0.7145], ["Hf", 0.806, 0.7462, 0.6055], ["O", 0.1342, 0.612, 0.9832], ["O", 0.467, 0.8212, 0.9599], ["O", 0.3238, 0.5146, 0.4898], ["O", 0.0032, 0.7723, 0.7477], ["O", 0.2701, 0.9866, 0.5486], ["O", 0.3754, 0.4125, 0.5771], ["Ga", 0.6515, 0.0844, 0.9189], ["O", 0.3761, 0.4136, 0.7858], ["O", 0.2557, 0.9822, 0.9489], ["O", 0.8975, 0.2108, 0.7545], ["Ga", 0.6749, 0.6275, 0.5217], ["O", 0.0649, 0.432, 0.5061], ["O", 0.7516, 0.417, 0.7369], ["Ga", 0.1145, 0.3573, 0.8662], ["O", 0.7833, 0.4943, 0.9523], ["O", 0.7086, 0.2196, 0.4934], ["Ga", 0.223, 0.1305, 0.5302], ["O", 0.2094, 0.2731, 0.9085], ["O", 0.2332, 0.4654, 0.6422], ["O", 0.9303, 0.8225, 0.8407], ["O", 0.9245, 0.8215, 0.6505], ["Ga", 0.2779, 0.5167, 0.8092], ["O", 0.865, 0.5892, 0.6091], ["O", 0.6277, 0.634, 0.9809], ["O", 0.9235, 0.2814, 0.9508], ["O", 0.4599, 0.291, 0.9573], ["O", 0.376, 0.9984, 0.7028], ["Ga", 0.1098, 0.1637, 0.6919], ["O", 0.3888, 0.8204, 0.653]]}, "definitions": "The barrier for holes is the channel's valence edge less the insulator's, and that for electrons is the insulator's conduction edge less the channel's. By our own rule, the glass's valence edge passes over one filled level for every 20 anions, which in oxides usually puts it 0.2 to 0.7 eV under the highest, and with nitrogen can put it further. Its conduction edge passes over up to as many empty levels that are spread over fewer than ten atoms.", "run_times": ["r²SCAN and HSE06 on the channel's crystal in our DFT code (8 atoms): 41 s on 16 vCPUs (AMD EPYC).", "melt, quench and vibrations of the glass with PET-MAD, 6 runs (108 atoms): 5,828 to 6,264 s each on 4 vCPUs (AMD EPYC).", "r²SCAN relaxation of the glass in our DFT code, 6 runs (108 atoms): 236 to 1,474 s each on 16 vCPUs (AMD EPYC, Intel Xeon).", "levels of the glass in our DFT code, once with HSE06 and twice with dielectric-dependent PBE0, 6 runs (108 atoms): 441 to 980 s each on 16 vCPUs (AMD EPYC, Intel Xeon).", "melt and quench of the insulator on the channel with PET-MAD, 10 runs (243 atoms): 698 to 1,610 s each on 16 vCPUs (AMD EPYC, Intel Xeon).", "r²SCAN relaxation of the stack in our DFT code, 10 runs (243 atoms): 259 to 1,030 s each on 16 vCPUs (AMD EPYC, Intel Xeon)."]}